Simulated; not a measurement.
{"formula": "Ca2Bi2O2Se3", "space_group": "C2/m", "property": "elastic stiffness", "method": {"name": "r²SCAN, from the stresses under strains of about 1% with the atoms relaxed, at 0 K", "program": "dft", "known_error": "In our tests of r²SCAN on semiconductors and insulators without moments, the bulk modulus was typically 6% from the measured one (167 crystals), and the shear modulus 4%, mostly too high (57)."}, "notes": ["The constants are the independent ones, in Voigt's notation, with x along a and y in the plane of a and b.", "The values leave out spin–orbit coupling.", "The remaining notes are on the crystal's structure and ground state.", "Without spin–orbit coupling, the gap in r²SCAN of a compound of Pb, Bi or Po can be far wider than the real one, as it is in PbTe and Bi₂Te₃.", "With spin–orbit coupling a gap in r²SCAN is usually too narrow, so it needn't be nearer the real one than the gap without."], "structure": {"cell": {"a": 13.262, "b": 4.004, "c": 9.269, "beta": 122.46}, "sites": [["Ca", "4i", 0.1184, 0, 0.4036], ["Bi", "4i", 0.3062, 0, 0.8638], ["O", "4i", 0.3125, 0, 0.641], ["Se", "2a", 0, 0, 0], ["Se", "4i", 0.3776, 0, 0.2923]], "relaxed_in": "r²SCAN", "starting_structure": "a calculated one, made by putting other elements into a structure from the Materials Project or the Crystallography Open Database and relaxing it with the learned potential PET-OMat"}, "values": {"bulk_modulus_GPa": null, "shear_modulus_GPa": null, "young_modulus_GPa": null, "poisson_ratio": null, "elastically_stable": false, "elastic_constants_GPa": {"C11": 50.9, "C12": 21.7, "C13": 33.5, "C22": 98.7, "C23": 26.8, "C33": 83.6, "C44": 12.5, "C55": 28.3, "C66": -6.5, "C15": -1.6, "C25": 7.2, "C35": 8.4, "C46": -12.0}, "density_g_per_cm3": 6.13}, "ground_state": {"method": "r²SCAN", "program": "dft", "energy_above_hull_meV_per_atom": 17, "magnetic_order": "none"}, "notes_on_the_results": {"notes": ["The crystal is mechanically unstable, and has no moduli: a strain in the proportions ε₄ = 0.5, ε₆ = 1 lowers its energy."]}, "run_times": {"this_property": ["r²SCAN relaxation in a fixed cell for the elastic constants, 9 runs (9 atoms, 108 k-points): from 7 s (1 step) to 22 s (6 steps) on 16 vCPUs (AMD EPYC), summing to 2.3 min."]}}